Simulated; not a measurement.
{"formula": "LaNiO2", "space_group": "P4/mmm", "property": "magnetic moments under pressure", "method": {"name": "r²SCAN+U (U = 2.4 eV on Ni), from cells of slightly less and more volume with the shape and atoms relaxed, at 0 K", "program": "dft", "known_error": "In our tests of r²SCAN on three strongly magnetic metals, the net moment's fall with pressure was within 12% of the measured one in two of them, but three times too small in YFe₂, and in 29 crystals whose d ln m/d ln V was 1 or more, another meta-GGA found no magnetic order in half, and typically differed by a factor of two in the rest."}, "notes": ["The remaining notes are on the crystal's structure and ground state.", "r²SCAN+U can choose the wrong magnetic order, or give one to a crystal that really has none."], "caution": "The crystal's structure or ground state is in some doubt; see the notes after the results.", "values": {"log_moment_slope_with_log_volume": 0.42, "hydrostatic_bulk_modulus_GPa": 152}, "structure": {"cell": {"a": 3.984, "c": 3.339}, "sites": [["La", "1a", 0, 0, 0], ["Ni", "1d", 0.5, 0.5, 0.5], ["O", "2e", 0, 0.5, 0.5]], "relaxed_in": "r²SCAN+U (U = 2.4 eV on Ni)", "starting_structure": "a calculated one from the Materials Project"}, "ground_state": {"method": "r²SCAN+U", "program": "dft", "energy_above_hull_meV_per_atom": 230, "magnetic_order": "antiferromagnetic"}, "notes_on_the_results": {"notes": ["With 2% less and more volume (steps of 0.02 in ln V), and the shape and atoms relaxed, in the same magnetic order, the pressure changes by +3.18 and −2.91 GPa, which is a bulk modulus of 152 GPa. Each 1% of volume changes a by 0.27% and c by 0.45%.", "The integral of the spin density's size, which is 0.34 μB per atom, changes by −0.84% when squeezed and by +0.85% when stretched, so d ln m/d ln V is 0.42.", "The remaining notes are on the crystal's structure and ground state.", "The lowest calculated mixture of competing phases rests on the fitted energy of Ni, with which that metal's compounds are usually off by 0.1 eV for each of its atoms, and seldom by over 0.3. Alloys and other metal-rich compounds of Ni are left out in r²SCAN+U, and one of them might lower the mixture.", "The crystal comes out as a metal with its U, which suits insulators: a U favours moments, and an order of charges or orbitals that would open a gap can be missed."]}, "run_times": {"this_property": ["r²SCAN+U relaxation in a fixed cell, 5 runs (8 atoms, 882 k-points, spin-polarised, 1 step): 15 to 37 s each on 16 vCPUs, summing to 2.1 min."]}}